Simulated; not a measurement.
{"material": "amorphous Y₀.₇P₀.₃O₁.₈ on GaN", "family": "amorphous insulators on GaN and silicon carbide", "design": {"channel": "GaN", "host": "Y", "guest": "P", "share": 0.3, "nitrogen": 0}, "what": "one cell of amorphous Y₀.₇P₀.₃O₁.₈", "formula": "Y25O65P11", "method": "Quenched from the melt with the learned potential PET-MAD, which also gave the vibrations, and relaxed with its cell in r²SCAN (our DFT code). The gap with vibrations is from one snapshot, so its difference from the gap at rest is noisy. A gap is at Γ. It passes over one filled level for every 20 anions, and up to as many empty ones that are spread over fewer than ten atoms. The optical permittivity is from r²SCAN in VASP.", "check_against_measurements": {"summary": "Barriers for holes were compared with 18 photoemission values from three groups, mostly of simple oxides on GaN. A change of insulator within one group's values was 0.63 eV off, against 1.03 eV for predicting no change, but among the metal oxides alone it was hardly better than predicting no change. Barriers for electrons failed the same check (1.6 eV off, no better than no change), and oxynitrides, the interface's own dipole and the other properties are unchecked.", "properties": {"barrier for holes": {"bar": "missed, with an error in a change of 0.63 eV, where 0.5 was allowed and predicting no change gives 1.03", "least_change_taken_as_resolved": "0.65 eV"}}, "failed": {"barrier for electrons": "an error in a change of 1.63 eV, against a bar of 0.50 and 1.60 for predicting no change"}}, "known_limit": "Against 12 measured cases on GaN and SiC, ten of this method's conduction edges were within about 0.8 eV, as often high as low. MgO's was about 3 eV too low, and that of an oxide of Al and Ti 1.5 eV too high. So a change in the barrier for electrons between insulators was no better than predicting none.", "caveats": ["By our own rule, a cell is partly crystallised if its cations' strongest Bragg peak is over half a perfect crystal's. Glassy ones have 0.15 to 0.4 of it, and some lie between.", "The hybrid's gaps of these glasses can miss those of real films by about 2 eV either way. Silica's is 9.9 eV against a measured 8.9 (Afanas'ev and Stesmans, 2000), and MgO's barriers on GaN are 2.3 eV for holes and 0.1 for electrons, against a measured 1.2 and 2.8 (Supardan and colleagues, 2019)."], "quench_ps": 13.8, "partly_crystallised": false, "density_g_cm3": 4.36, "optical_permittivity_zz": 3.215, "gap_ev": {"r2scan": 4.883, "hse06": 5.906, "dielectric_dependent_pbe0": 7.22, "dielectric_dependent_pbe0_with_vibrations": 7.092}, "cations": {"P": {"anions_around": 4.0, "median_bond_angstrom": 1.544}, "Y": {"anions_around": 6.96, "median_bond_angstrom": 2.351}}, "largest_force_left_ev_angstrom": 0.038, "structure_from_learned_potential": {"lattice_angstrom": [[11.211, 0.0, 0.0], [0.0, 11.211, 0.0], [0.0, 0.0, 11.211]], "sites_fractional": [["O", 0.3347, 0.2355, 0.3043], ["P", 0.5799, 0.5844, 0.2075], ["Y", 0.4734, 0.5704, 0.8569], ["Y", 0.738, 0.4404, 0.017], ["O", 0.1872, 0.8782, 0.1406], ["O", 0.925, 0.0268, 0.1368], ["O", 0.9164, 0.3627, 0.5757], ["P", 0.0258, 0.6054, 0.1186], ["P", 0.8845, 0.8426, 0.8378], ["Y", 0.2137, 0.1489, 0.7545], ["O", 0.6954, 0.2586, 0.8455], ["O", 0.4754, 0.4794, 0.5065], ["Y", 0.963, 0.9864, 0.5968], ["Y", 0.817, 0.1348, 0.9311], ["O", 0.6991, 0.4653, 0.5232], ["O", 0.4121, 0.195, 0.0378], ["O", 0.1146, 0.6258, 0.0138], ["O", 0.18, 0.1062, 0.9641], ["Y", 0.5099, 0.8656, 0.288], ["O", 0.1366, 0.5622, 0.736], ["Y", 0.0241, 0.5023, 0.4046], ["P", 0.7112, 0.1037, 0.6161], ["O", 0.5865, 0.6543, 0.5896], ["O", 0.8223, 0.8542, 0.7166], ["O", 0.3766, 0.8821, 0.7194], ["Y", 0.3899, 0.675, 0.474], ["O", 0.2866, 0.7988, 0.9008], ["Y", 0.5311, 0.1614, 0.8909], ["O", 0.2012, 0.3343, 0.9844], ["Y", 0.362, 0.9814, 0.5439], ["O", 0.6162, 0.6436, 0.0859], ["O", 0.0144, 0.7926, 0.5899], ["Y", 0.9254, 0.2341, 0.1888], ["O", 0.6117, 0.0299, 0.6752], ["O", 0.5106, 0.7793, 0.8677], ["O", 0.6844, 0.893, 0.2152], ["O", 0.0765, 0.2986, 0.7183], ["Y", 0.0206, 0.8868, 0.0478], ["O", 0.5039, 0.8565, 0.4839], ["O", 0.137, 0.9817, 0.6983], ["O", 0.1335, 0.2033, 0.1613], ["O", 0.1185, 0.3451, 0.4903], ["Y", 0.7251, 0.3343, 0.3653], ["O", 0.3433, 0.5507, 0.9824], ["O", 0.8268, 0.8069, 0.471], ["O", 0.2978, 0.4083, 0.6869], ["P", 0.033, 0.2951, 0.5869], ["O", 0.9408, 0.5065, 0.0718], ["O", 0.4047, 0.1867, 0.7454], ["P", 0.4596, 0.178, 0.3186], ["O", 0.276, 0.9986, 0.3676], ["O", 0.0224, 0.9846, 0.4], ["Y", 0.6387, 0.8523, 0.0303], ["O", 0.8025, 0.7893, 0.9323], ["O", 0.6713, 0.4816, 0.223], ["O", 0.4509, 0.5351, 0.1977], ["O", 0.2663, 0.1611, 0.5614], ["O", 0.4425, 0.8504, 0.1065], ["O", 0.5511, 0.2732, 0.2867], ["Y", 0.0451, 0.4641, 0.8905], ["O", 0.8051, 0.1643, 0.3205], ["O", 0.9045, 0.6011, 0.5384], ["O", 0.6685, 0.2271, 0.5717], ["O", 0.5779, 0.4623, 0.7044], ["O", 0.1015, 0.5611, 0.2248], ["Y", 0.3355, 0.024, 0.0964], ["Y", 0.1644, 0.8428, 0.3482], ["Y", 0.8335, 0.9779, 0.3085], ["Y", 0.3036, 0.7019, 0.1039], ["O", 0.0127, 0.7103, 0.3859], ["P", 0.9356, 0.7258, 0.4987], ["Y", 0.1651, 0.1501, 0.3932], ["O", 0.8592, 0.4538, 0.8503], ["P", 0.2468, 0.5309, 0.6588], ["O", 0.0044, 0.7759, 0.8386], ["P", 0.133, 0.2216, 0.0244], ["O", 0.2556, 0.8108, 0.5277], ["O", 0.4151, 0.9837, 0.9116], ["P", 0.5865, 0.5183, 0.5771], ["O", 0.5466, 0.4217, 0.9625], ["O", 0.0212, 0.1648, 0.5484], ["Y", 0.7658, 0.3661, 0.7066], ["O", 0.8227, 0.1234, 0.6963], ["O", 0.9077, 0.3864, 0.3118], ["O", 0.6632, 0.0296, 0.9589], ["O", 0.4773, 0.1382, 0.4506], ["O", 0.9237, 0.9704, 0.8787], ["O", 0.3291, 0.7364, 0.3024], ["Y", 0.6643, 0.8417, 0.5905], ["O", 0.7813, 0.2703, 0.0765], ["O", 0.0036, 0.2453, 0.9818], ["O", 0.2202, 0.5562, 0.5262], ["Y", 0.3955, 0.3831, 0.0795], ["Y", 0.1771, 0.7875, 0.7123], ["P", 0.3994, 0.8615, 0.8522], ["O", 0.3433, 0.6264, 0.6941], ["O", 0.4727, 0.064, 0.2417], ["O", 0.5779, 0.6718, 0.3132], ["O", 0.7574, 0.0178, 0.5157], ["O", 0.9624, 0.7239, 0.1447], ["Y", 0.4196, 0.2834, 0.5847]]}, "structure_after_r2scan": {"lattice_angstrom": [[11.324, -0.347, -0.07], [-0.347, 11.233, 0.264], [-0.07, 0.264, 10.805]], "sites_fractional": [["O", 0.3466, 0.2515, 0.2937], ["P", 0.5687, 0.601, 0.1867], ["Y", 0.4998, 0.5808, 0.8572], ["Y", 0.7433, 0.4475, 0.9902], ["O", 0.1905, 0.875, 0.103], ["O", 0.9305, 0.0192, 0.0723], ["O", 0.965, 0.3593, 0.6096], ["P", 0.0421, 0.6065, 0.1398], ["P", 0.8274, 0.7403, 0.861], ["Y", 0.2408, 0.0979, 0.7709], ["O", 0.7164, 0.292, 0.8421], ["O", 0.4598, 0.4779, 0.5039], ["Y", 0.9449, 0.9609, 0.619], ["Y", 0.8247, 0.1588, 0.9448], ["O", 0.6805, 0.458, 0.4986], ["O", 0.4162, 0.198, 0.0372], ["O", 0.1383, 0.6219, 0.038], ["O", 0.1764, 0.1193, 0.9781], ["Y", 0.5355, 0.8736, 0.2804], ["O", 0.1495, 0.582, 0.7371], ["Y", 0.0271, 0.5006, 0.4494], ["P", 0.7311, 0.1002, 0.6398], ["O", 0.5868, 0.6507, 0.5666], ["O", 0.8031, 0.8231, 0.7443], ["O", 0.349, 0.9265, 0.6965], ["Y", 0.3926, 0.6751, 0.4579], ["O", 0.3089, 0.7958, 0.8793], ["Y", 0.535, 0.2037, 0.8791], ["O", 0.2076, 0.3454, 0.0123], ["Y", 0.3627, 0.987, 0.489], ["O", 0.5539, 0.679, 0.0614], ["O", 0.0042, 0.7779, 0.6135], ["Y", 0.9476, 0.32, 0.1923], ["O", 0.6126, 0.0494, 0.6883], ["O", 0.5217, 0.8328, 0.817], ["O", 0.6973, 0.918, 0.1987], ["O", 0.1217, 0.2495, 0.7232], ["Y", 0.0276, 0.8798, 0.9932], ["O", 0.5023, 0.8572, 0.4814], ["O", 0.093, 0.9442, 0.774], ["O", 0.1141, 0.2064, 0.1777], ["O", 0.1387, 0.3181, 0.4915], ["Y", 0.7325, 0.3026, 0.3787], ["O", 0.3542, 0.5519, 0.9681], ["O", 0.8157, 0.7915, 0.4986], ["O", 0.3023, 0.4286, 0.7146], ["P", 0.0564, 0.2655, 0.6006], ["O", 0.9518, 0.5113, 0.0857], ["O", 0.397, 0.2126, 0.7327], ["P", 0.4668, 0.2, 0.324], ["O", 0.2493, 0.0018, 0.3175], ["O", 0.0153, 0.9627, 0.392], ["Y", 0.6349, 0.8879, 0.0088], ["O", 0.7313, 0.6362, 0.8641], ["O", 0.6731, 0.5244, 0.1734], ["O", 0.4488, 0.5299, 0.2068], ["O", 0.2454, 0.1155, 0.5547], ["O", 0.4524, 0.8843, 0.1009], ["O", 0.5677, 0.2772, 0.2649], ["Y", 0.0668, 0.4787, 0.9027], ["O", 0.8625, 0.1753, 0.3105], ["O", 0.8883, 0.5847, 0.5767], ["O", 0.7334, 0.2273, 0.5798], ["O", 0.5874, 0.4672, 0.7009], ["O", 0.098, 0.5488, 0.2567], ["Y", 0.3313, 0.0307, 0.1139], ["Y", 0.1488, 0.8262, 0.3167], ["Y", 0.8636, 0.9947, 0.2603], ["Y", 0.3278, 0.7106, 0.0833], ["O", 0.994, 0.6953, 0.4089], ["P", 0.9182, 0.7114, 0.5234], ["Y", 0.1307, 0.1275, 0.3814], ["O", 0.8934, 0.4543, 0.8478], ["P", 0.2598, 0.5458, 0.6671], ["O", 0.9576, 0.7106, 0.8694], ["P", 0.1308, 0.2293, 0.0353], ["O", 0.2451, 0.8154, 0.5065], ["O", 0.3996, 0.0056, 0.8945], ["P", 0.5802, 0.5132, 0.5644], ["O", 0.5481, 0.4162, 0.9538], ["O", 0.0045, 0.1471, 0.5537], ["Y", 0.7895, 0.4053, 0.6909], ["O", 0.8335, 0.0919, 0.7371], ["O", 0.8912, 0.4115, 0.3484], ["O", 0.6556, 0.0692, 0.9589], ["O", 0.4819, 0.1903, 0.4672], ["O", 0.8125, 0.8195, 0.9723], ["O", 0.326, 0.7433, 0.2855], ["Y", 0.6486, 0.8403, 0.6128], ["O", 0.7946, 0.2908, 0.0889], ["O", 0.0107, 0.2662, 0.9816], ["O", 0.2257, 0.5498, 0.5273], ["Y", 0.3984, 0.3823, 0.0821], ["Y", 0.1824, 0.7877, 0.6979], ["P", 0.4008, 0.8898, 0.8255], ["O", 0.3569, 0.6481, 0.6817], ["O", 0.4706, 0.067, 0.2871], ["O", 0.578, 0.6837, 0.2971], ["O", 0.7631, 0.0098, 0.5399], ["O", 0.9962, 0.7288, 0.1595], ["Y", 0.3486, 0.2999, 0.5658]]}, "run_times": ["r²SCAN and HSE06 on the channel's crystal in our DFT code (4 atoms): 11 s on 16 vCPUs (Intel Xeon).", "melt, quench and vibrations of the glass with PET-MAD, 6 runs (101 atoms): 1,452 to 2,289 s each on 4 vCPUs (AMD EPYC).", "r²SCAN relaxation of the glass in our DFT code, 6 runs (101 atoms): 129 to 437 s each on 16 vCPUs (AMD EPYC).", "levels of the glass in our DFT code, once with HSE06 and twice with dielectric-dependent PBE0, 6 runs (101 atoms): 184 to 382 s each on 16 vCPUs (AMD EPYC).", "melt and quench of the insulator on the channel with PET-MAD, 10 runs (289 atoms): 930 to 1,934 s each on 16 vCPUs (AMD EPYC, Intel Xeon).", "r²SCAN relaxation of the stack in our DFT code, 10 runs (379 atoms): 433 to 1,016 s each on 16 vCPUs (AMD EPYC, Intel Xeon)."]}